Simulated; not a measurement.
{"formula": "ZrSnSb", "space_group": "P4/nmm", "property": "plasma frequency and Fermi velocity", "method": {"name": "r²SCAN", "program": "The DFT code and BoltzTraP2 26.3.1", "known_error": "In our tests on 28 metals, its plasma frequencies missed the measured ones by 13% in the median and were mostly too high, most of all in the magnets Fe and FeSn, at 1.7 and 2.6 times the measured."}, "notes": ["BoltzTraP2 interpolated the bands from 360 irreducible k-points. The sums over the Fermi surface are at 300 K, without spin–orbit coupling. The plasma frequency is Drude's, unscreened. All electrons are taken to have one mean free path λ, which isn't calculated. Correlations that make electrons heavier are left out."], "values": {"plasma_frequency_eV": 4.44, "rms_fermi_velocity_1e5_m_per_s": 7.19, "resistivity_times_mean_free_path_1e-16_ohm_m2": 19.1, "lowest_plasma_frequency_eV": 2.17, "highest_plasma_frequency_eV": 5.22, "resistivity_times_mean_free_path_along_best_axis_1e-16_ohm_m2": 14.1, "resistivity_times_mean_free_path_along_worst_axis_1e-16_ohm_m2": 66.4}, "structure": {"origin_choice": 2, "cell": {"a": 4.032, "c": 8.854}, "sites": [["Zr", "2c", 0.25, 0.25, 0.2669], ["Sn", "2a", 0.75, 0.25, 0], ["Sb", "2c", 0.25, 0.25, 0.6165]], "relaxed_in": "r²SCAN", "starting_structure": "a calculated one from the Alexandria database"}, "ground_state": {"method": "r²SCAN", "program": "dft", "energy_above_hull_meV_per_atom": 2, "magnetic_order": "none"}, "notes_on_the_results": {"notes": ["The plasma frequency is 5.22 eV in the ab plane and 2.17 along c, with a root mean square of 4.44. On their own k-mesh, these sums have 0.35 states per eV and atom at the Fermi level.", "The resistivity times λ is 14.1 × 10⁻¹⁶ Ω m² in the ab plane and 66.4 along c, with a harmonic mean of 19.1."]}, "run_times": {"this_property": ["r²SCAN single point with band energies, 2 runs (6 atoms, 294 k-points): 13 s (bands at 65 k-points) and 16 s (bands at 147 k-points) on 4 vCPUs (AMD EPYC).", "r²SCAN single point with band energies, 3 runs (6 atoms, 294 k-points): from 8 s to 10 s (both of those: bands at 320 k-points) on 16 vCPUs (AMD EPYC), summing to 26 s.", "BoltzTraP2, band interpolation and Boltzmann transport, 3 runs (6 atoms, 4 bands): from 3 s (65 irreducible k-points) to 5 s (360 irreducible k-points) on 4 vCPUs (Intel Xeon), summing to 12 s.", "Together these used 9.7 vCPU-minutes."]}}